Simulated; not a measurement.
{"formula": "Na4P4O8N4H4·2H2O", "space_group": "C2/c", "property": "refractive index and optical absorption", "method": {"name": "r²SCAN by independent particles, moved to HSE06's gap, without excitons, local fields, phonons or spin–orbit coupling", "program": "dft", "known_error": "In our tests on 54 crystals with direct gaps over 1.2 eV, it missed the refractive index measured below the gap by 3% on average, while Abbe numbers were about a quarter too high, and absorption near the edge was often only half the measured."}, "notes": ["The onsets share the error of HSE06's gap. In our tests on 19 crystals other than halides to which it gave over 6 eV, HSE06 missed the measured gap, mostly an edge of absorption, by 0.65 eV on average, and was usually too narrow.", "The remaining notes are on the crystal's structure and ground state.", "The gap in r²SCAN is typically 20 to 30% too narrow, by our tests."], "structure": {"cell": {"a": 22.196, "b": 5.136, "c": 15.615, "beta": 134.16}, "sites": [["Na", "8f", 0.0962, 0.1573, 0.1051], ["Na", "8f", 0.2455, 0.4267, 0.0949], ["P", "8f", 0.0544, 0.3363, 0.4224], ["P", "8f", 0.1191, 0.4618, 0.312], ["O", "8f", 0.0226, 0.086, 0.4287], ["O", "8f", 0.1163, 0.4933, 0.536], ["O", "8f", 0.1541, 0.2897, 0.8827], ["O", "8f", 0.1718, 0.3124, 0.301], ["O", "8f", 0.2069, 0.1438, 0.7136], ["N", "8f", 0.0256, 0.462, 0.6755], ["N", "8f", 0.0988, 0.2567, 0.3724], ["H", "8f", 0.0127, 0.2687, 0.6554], ["H", "8f", 0.1063, 0.0627, 0.3678], ["H", "8f", 0.1734, 0.2869, 0.6562], ["H", "8f", 0.2496, 0.1158, 0.7122]], "relaxed_in": "r²SCAN", "starting_structure": "a calculated one from the Materials Project"}, "values": {"refractive_index_at_long_wavelengths": 1.56, "electronic_permittivity": 2.42, "refractive_index_at_589_nm": 1.57, "refractive_index_at_589_nm_by_polarisation": {"at 27° from c": 1.56, "at 17° from a": 1.57, "along b": 1.58}, "birefringence_at_long_wavelengths": 0.015, "birefringence_at_589_nm": 0.014, "abbe_number": 71, "onset_of_direct_absorption_at_1_per_μm_eV": 7.73, "onset_above_band_gap_eV": 1.3, "onset_of_direct_absorption_at_10_per_μm_eV": 8.3, "direct_absorption_at_589_nm_per_μm": 0, "efficiency_of_an_ideal_solar_cell_0.5_μm_thick_by_direct_absorption_percent": 0.0}, "ground_state": {"method": "r²SCAN", "program": "dft", "energy_above_hull_meV_per_atom": 37, "magnetic_order": "none"}, "notes_on_the_results": {"notes": ["Every transition is moved up by 1.08 eV, which makes the least direct gap 6.43 eV, as in HSE06. That is also its band gap.", "The transition across r²SCAN's least direct gap, at Γ, is forbidden or nearly so: its Kane energy 2|p|²/m is under 0.01 eV. The first transition at that point whose mean Kane energy is 1 eV or more lies 1.50 eV higher.", "Direct absorption that is under 1 per μm, but can still matter in a thick piece, begins at the least direct gap of 6.43 eV.", "Some polarisation reaches 1 per μm at 7.62 eV, and at 7.83 eV all of them do, a spread of 0.21 eV. The first polarisation lies at 66° from c and the last at 23° from c, 88° apart.", "Up to 13 eV, the mean ε₂, smoothed by 0.1 eV, has peaks of 2.6 at 9.7 eV and 2.6 at 12.3 eV."]}, "run_times": {"this_property": ["HSE06 single point with band energies (60 atoms, 16 k-points, bands at 3 k-points): 30 s on 32 vCPUs (AMD EPYC).", "r²SCAN single point with independent-particle optics (60 atoms, 24 k-points, 295 bands, k·p interpolation between the k-points): 68 s on 16 vCPUs (AMD EPYC).", "r²SCAN single point with independent-particle optics (60 atoms, 24 k-points, 1 k-point for the optics, 100 empty bands): 27 s on 16 vCPUs (AMD EPYC).", "Together these used 41 vCPU-minutes."]}}